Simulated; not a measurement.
{"material": "Zn0.67Mg0.33O with Ti on 2.08% of the cation sites and compensating vacancies on 2.08% of the cation sites, stress-free", "series": ["Zn0.67Mg0.33O with 1 X on cation sites and 1 cation vacancy, in a cell of 48 formula units, stress-free: the element X changes", "Zn0.67Mg0.33O with n Ti on cation sites and n cation vacancies, in a cell of 48 formula units, stress-free: the number n changes"], "method": "Plane-wave PAW DFT in our DFT code, with static nuclei, in a neutral periodic cell of 48 formula units, Zn30Mg16TiO48. Structures were searched with the learned potential PET-MAD, which also proposed the steps, and relaxed on r²SCAN+rVV10's forces at the k-point (¼, ¼, ¼). Values in r²SCAN, PBEsol and LDA are each relaxed again in that functional, on its own lattice, and HSE06's are single points on the r²SCAN+rVV10 structures. Energies, gaps and charges are taken on four k-points that include Γ, after a search for lower electronic states, which also tries spin in the main method, and in the others if the gap is narrow. A gap is between the last filled and the first empty level there, a defect's included. The smooth cutoff is centred at 570 eV, or 510 eV in HSE06. The cell's size and c/a are free, and it keeps its hexagonal shape. The cations are in one fixed quasi-random arrangement. Coordinations are Hoppe's effective ones, with their weighted bond lengths. The dopants' and vacancies' sites aren't searched again in the reversed state, so it can differ in energy. Uniform reversal is a climbing elastic band on which the columns of atoms along c are held in step. The atoms are otherwise free. A barrier is its top over the starting state. That top wasn't tested for a second unstable direction, so a lower way may lie beside it. The polarisation is half the charge that a reversal moves along c, by Berry phases. Those phases, and the images' and the reversed state's energies, are at (¼, ¼, ¼). The steepest slope is the field along c at which the band's own path would run downhill throughout. Nothing is relaxed in a field, so it only estimates the intrinsic coercive field. Real films switch by nuclei and moving walls, at lower fields. The free path holds no atoms, and its barrier depends on the cell's size. It was searched with PET-MAD, on which its way between the saddles rests. The other methods have only the saddle that is highest in the main one.", "known_errors": ["The checks against measurements give mean differences, for r²SCAN+rVV10 unless another method is named. Our marks were set beforehand. A value's is in brackets, and changes between compositions or stresses have to be within 50% of their size, with 80% going the right way.", "The polarisation, against the remanent one of AlScN, AlBN, AlYN, AlGdN, GaScN and ZnMgO films: 7% off on 15 values (mark 10%); the changes are 37% off; 6 of 6 go the right way. This met our marks.", "The steepest slope of a uniform reversal's energy against its polarisation, in stress-free cells, against alloy films' coercive fields: 4.0 times as large on 9 values (mark 50%). This missed our marks. In clamped AlScN it's 6 times. Films switch by nuclei and moving walls.", "That slope's relative changes, against those of coercive fields: the changes are 39% off; 12 of 14 go the right way. This met our marks.", "Barriers have no measured values. Other dopants weren't checked, nor the effects of vacancies.", "VASP's r²SCAN+rVV10 differs by 1% on 6 barriers (of 228 meV per formula unit on average).", "In undoped crystals, on 24 barriers (of 409 meV per formula unit on average), the differences from the RPA are 3% for r²SCAN+rVV10, 4% for r²SCAN, 8% for PBEsol, 4% for LDA and 2% for HSE06.", "The free path is searched twice, the second time harder, and the lower sound one is kept. ", "Our DFT code warns that the Berry phases' mesh is coarse, but 2×2×4 k-points changed 7 polarisations by 0.2% at most.", "Another quasi-random arrangement of the dopants changed 12 uniform barriers by 4% on average, and 19 meV per formula unit at most."], "starting_state": {"r²SCAN+rVV10": {"a_A": 3.25, "c_A": 5.138, "c_over_a": 1.581, "mean_u": 0.3897, "least_and_most_buckling_of_a_column_A": [-0.06, 0.65], "volume_per_cation_site_A3": 23.5, "by_element": {"Zn": {"coordination": 4.0, "bond_A": 1.968, "bader_charge_e": 1.28}, "Mg": {"coordination": 4.0, "bond_A": 1.963, "bader_charge_e": 1.74}, "Ti": {"coordination": 3.9, "bond_A": 1.837, "bader_charge_e": 2.23}, "O": {"coordination": 3.9, "bond_A": 1.962, "bader_charge_e": -1.42}}}, "gap_eV": {"r²SCAN+rVV10": 1.77, "HSE06": 3.0}}, "uniform_reversal": {"by the layered hexagonal structure": {"motion": "Each buckled layer flattens, and buckles the other way.", "barrier_meV_per_formula_unit": {"r²SCAN+rVV10": 30.2, "r²SCAN": 38.8, "PBEsol": 38.8, "LDA": 33.8, "HSE06": 48.2}, "polarisation_uC_per_cm2": {"r²SCAN+rVV10": 79.3, "r²SCAN": 79.5, "PBEsol": 80.0, "LDA": 81.7}, "steepest_slope_as_a_field_there_and_back_MV_per_cm": {"r²SCAN+rVV10": [8.8, 4.5], "r²SCAN": [10.2, 6.2], "PBEsol": [9.8, 5.7], "LDA": [9.5, 4.9]}, "reversed_state's_energy_meV_per_formula_unit": {"r²SCAN+rVV10": 4.5, "r²SCAN": 5.4, "PBEsol": 5.0, "LDA": 4.9}, "r²SCAN+rVV10": {"anions'_mean_travel_against_the_cations_A": 1.153, "effective_charge_of_an_anion_over_that_travel_e": -2.02, "images": {"charge_switched_uC_per_cm2": [0.0, 6.0, 14.3, 25.9, 41.4, 57.2, 76.7, 101.2, 119.9, 133.7, 144.4, 152.4, 158.6], "energy_meV_per_formula_unit": [0.0, 4.2, 14.9, 25.9, 30.3, 27.1, 18.1, 20.2, 21.5, 18.0, 12.1, 6.9, 4.5], "largest_force_left_eV_per_A": 0.03}}, "top": {"r²SCAN+rVV10": {"a_A": 3.378, "c_A": 4.583, "c_over_a": 1.357, "mean_u": 0.4522, "least_and_most_buckling_of_a_column_A": [-0.15, 0.25], "volume_per_cation_site_A3": 22.65, "by_element": {"Zn": {"coordination": 4.0, "bond_A": 1.988, "bader_charge_e": 1.29}, "Mg": {"coordination": 4.3, "bond_A": 1.998, "bader_charge_e": 1.74}, "Ti": {"coordination": 4.2, "bond_A": 1.871, "bader_charge_e": 2.26}, "O": {"coordination": 4.0, "bond_A": 1.988, "bader_charge_e": -1.43}}}, "gap_eV": {"r²SCAN+rVV10": 1.96, "HSE06": 3.2}}}}, "lowest_free_path_found": {"search": "PET-MAD relaxed 10 paths, towards 1 reversed state. The one that was kept, by its r²SCAN+rVV10 top, began as the route by the layered hexagonal structure, taken as a moving front. It has 2 high summits in PET-MAD, of which r²SCAN+rVV10 refined 1.", "barrier_meV_per_formula_unit": {"r²SCAN+rVV10": 26.3, "r²SCAN": 34.4, "PBEsol": 34.5, "LDA": 29.7, "HSE06": 43.6}, "r²SCAN+rVV10": {"barrier_eV_per_cell": 1.26, "barrier_over_the_lowest_uniform_one": 0.87, "columns_at_the_top": {"under a fifth of the way": 1, "on their way": 23, "over four fifths of the way": 0}}, "top": {"r²SCAN+rVV10": {"a_A": 3.375, "c_A": 4.596, "c_over_a": 1.362, "mean_u": 0.4539, "least_and_most_buckling_of_a_column_A": [-0.22, 0.31], "volume_per_cation_site_A3": 22.67, "by_element": {"Zn": {"coordination": 4.0, "bond_A": 1.986, "bader_charge_e": 1.29}, "Mg": {"coordination": 4.4, "bond_A": 2.002, "bader_charge_e": 1.74}, "Ti": {"coordination": 4.1, "bond_A": 1.861, "bader_charge_e": 2.26}, "O": {"coordination": 4.0, "bond_A": 1.988, "bader_charge_e": -1.43}}}, "gap_eV": {"r²SCAN+rVV10": 2.04, "HSE06": 3.28}}}, "changes": {"from": "ZnO with Mg on 33.3% of the cation sites, stress-free", "the barrier to uniform reversal by the layered hexagonal structure, in meV per formula unit": {"r²SCAN+rVV10": -21.0, "r²SCAN": -21.0, "PBEsol": -20.5, "LDA": -22.6, "HSE06": -21.8, "methods_agree_on_the_sign": "yes"}, "the barrier on the lowest free path found, in meV per formula unit": {"r²SCAN+rVV10": -24.8, "r²SCAN": -25.4, "PBEsol": -24.8, "LDA": -26.6, "HSE06": -26.4, "methods_agree_on_the_sign": "yes", "note": "The two paths differ in kind, as only one has its rows in step at its top."}, "the polarisation that reverses by the layered hexagonal structure, in μC/cm²": {"r²SCAN+rVV10": -3.2, "r²SCAN": -2.7, "PBEsol": -2.6, "LDA": -3.2, "methods_agree_on_the_sign": "yes"}}, "r²SCAN+rVV10_structure_at_the_top_by_the_layered_hexagonal_structure": {"cell_A": [[10.134, 0.0, 0.0], [0.0, 11.702, 0.0], [0.0, 0.0, 9.167]], "fractional_positions": {"Zn": "0.9937 0.9982 0.9825; 0.1701 0.2443 0.9852; 0.9997 0.1629 0.2358; 0.0025 0.0021 0.4863; 0.1647 0.2555 0.4851; 0.9994 0.1683 0.7338; 0.1760 0.4161 0.7475; 0.1633 0.9203 0.2309; 0.9988 0.4931 0.4996; 0.9970 0.6662 0.7329; 0.1666 0.9199 0.7405; 0.3357 0.1708 0.2438; 0.5050 0.4149 0.2455; 0.5023 0.2485 0.4940; 0.3406 0.5006 0.9970; 0.5048 0.7503 0.9831; 0.5054 0.9167 0.2325; 0.4970 0.7524 0.4878; 0.4963 0.9158 0.7387; 0.8324 0.2451 0.9900; 0.6645 0.1619 0.2300; 0.6635 0.0009 0.4944; 0.8321 0.2500 0.4775; 0.6685 0.1676 0.7382; 0.8280 0.4128 0.7474; 0.6597 0.5047 0.9840; 0.8307 0.9126 0.2591; 0.6718 0.4982 0.4860; 0.6708 0.6691 0.7112; 0.8353 0.9118 0.7119", "Mg": "0.1660 0.4150 0.2239; 0.9996 0.4995 0.9713; 0.1653 0.7520 0.9741; 0.1631 0.7520 0.4935; 0.3334 0.0025 0.9916; 0.4986 0.2519 0.9747; 0.3317 0.9982 0.4778; 0.3315 0.1653 0.7267; 0.4990 0.4195 0.7239; 0.3370 0.6708 0.2335; 0.3296 0.5026 0.4732; 0.3350 0.6645 0.7382; 0.6704 0.9977 0.9747; 0.8293 0.4160 0.2220; 0.8312 0.7516 0.9558; 0.6686 0.6695 0.2570", "Ti": "0.9983 0.6656 0.2294", "O": "0.9949 0.9968 0.2079; 0.1670 0.2470 0.2092; 0.0020 0.1689 0.4598; 0.1621 0.4183 0.4441; 0.0038 0.0022 0.7104; 0.1657 0.2540 0.7104; 0.0002 0.1671 0.9586; 0.1701 0.4169 0.9759; 0.9976 0.5078 0.1937; 0.1582 0.7463 0.2015; 0.0176 0.6528 0.4286; 0.1652 0.9143 0.4533; 0.0014 0.4981 0.7249; 0.1642 0.7482 0.7161; 0.0008 0.6664 0.9790; 0.1680 0.9181 0.9659; 0.3335 0.0027 0.2160; 0.4990 0.2516 0.1984; 0.3328 0.1679 0.4710; 0.4989 0.4144 0.4713; 0.3312 0.9982 0.7020; 0.5002 0.2501 0.7191; 0.3338 0.1648 0.9477; 0.4976 0.4187 0.9461; 0.3359 0.5014 0.2239; 0.5036 0.7506 0.2080; 0.3272 0.6719 0.4557; 0.5001 0.9186 0.4568; 0.3302 0.5020 0.6958; 0.4970 0.7505 0.7126; 0.3314 0.6661 0.9636; 0.4969 0.9180 0.9629; 0.6715 0.9963 0.1974; 0.8332 0.2478 0.2135; 0.6639 0.1668 0.4550; 0.8370 0.4170 0.4443; 0.6635 0.0006 0.7204; 0.8332 0.2512 0.7035; 0.6662 0.1668 0.9618; 0.8315 0.4149 0.9734; 0.6644 0.5035 0.2095; 0.8423 0.7442 0.2067; 0.6533 0.6607 0.4681; 0.8324 0.9288 0.4729; 0.6704 0.4978 0.7099; 0.8383 0.7465 0.7372; 0.6657 0.6667 0.9514; 0.8344 0.9166 0.9478"}}, "run_times": ["one route's r²SCAN+rVV10 relaxations and elastic bands in our DFT code, with starts and steps from PET-MAD (95 atoms): 905 s on 8 vCPUs (Intel Xeon).", "a search for paths with PET-MAD, and its r²SCAN+rVV10 saddles in our DFT code, 2 runs (95 atoms): 1,516 to 3,305 s each on 16 vCPUs (Intel Xeon).", "r²SCAN+rVV10 single points in our DFT code, with a search for lower electronic states and Bader charges (95 atoms): 715 s on 8 vCPUs (Intel Xeon).", "the phases, bands and saddle relaxed again in r²SCAN, in our DFT code, with steps from PET-MAD (95 atoms): 738 s on 8 vCPUs (Intel Xeon).", "r²SCAN single points in our DFT code, with a search for lower electronic states (95 atoms): 342 s on 8 vCPUs (Intel Xeon).", "the phases, bands and saddle relaxed again in PBEsol, in our DFT code, with steps from PET-MAD (95 atoms): 540 s on 8 vCPUs (AMD EPYC).", "PBEsol single points in our DFT code, with a search for lower electronic states (95 atoms): 110 s on 8 vCPUs (AMD EPYC).", "the phases, bands and saddle relaxed again in LDA, in our DFT code, with steps from PET-MAD (95 atoms): 1,009 s on 8 vCPUs (Intel Xeon).", "LDA single points in our DFT code, with a search for lower electronic states (95 atoms): 415 s on 8 vCPUs (Intel Xeon).", "HSE06 single points in our DFT code, with a search for lower electronic states (95 atoms): 44 s on one H100.", "r²SCAN+rVV10 single points in our DFT code, with a search for lower electronic states and Berry phases (95 atoms): 625 s on 8 vCPUs (Intel Xeon).", "r²SCAN single points in our DFT code, with a search for lower electronic states and Berry phases (95 atoms): 1,295 s on 8 vCPUs (Intel Xeon).", "PBEsol single points in our DFT code, with a search for lower electronic states and Berry phases (95 atoms): 178 s on 8 vCPUs (Intel Xeon).", "LDA single points in our DFT code, with a search for lower electronic states and Berry phases (95 atoms): 229 s on 8 vCPUs (Intel Xeon)."]}